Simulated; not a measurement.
{"formula": "Y3Ni3Ga8", "space_group": "Cm", "property": "orbital make-up of the electronic states", "method": {"name": "r²SCAN, with Löwdin's projections of the states", "program": "our DFT code", "known_error": "In our tests on 61 crystals, our DFT code and VASP agreed within 0.05 eV on a centre and 1 point on a share nine times in ten, but another choice of orbitals often changes a share by 10 to 60% of itself, and typically moves a centre by 0.1 eV, or by 0.3 for an early metal's d and 0.7 for a metal's p."}, "notes": ["Our DFT code projects the states on free atoms' orbitals, made orthogonal by Löwdin's method, and our own script averages over energy, so counts and shares are approximate.", "A shell's centre is the mean energy of the middle 80% of its filled states, over all its element's atoms, and its marks are the means around their 10% and 90% points. Its count includes its share of the bonds, so a formally empty shell has one too.", "Energies are from the Fermi level, and states are counted down to −12 eV, or −17 for Y 4d, Ga 4s and Ga 4p. A shell may have gaps between its marks, so its centre is a mean and needn't be a level. Weight in a distant band can pull a mark far out, and the centre too.", "Densities of states are of both spins, and are converged to about 5%, except beside narrow peaks and in dips. Those at the Fermi level are averaged over about 0.1 eV, so beside a steep edge they take in its tail.", "The rest of the states lies in shells that aren't named, such as most elements' outer s, or in no orbital, as between the atoms. Most metals' empty p shells aren't projected on, so their neighbours' counts and shares take in part of that weight.", "The d shell of Y is wide enough to take in part of the neighbours' states, so its weight in the filled states and at the Fermi level can be too high."], "values": {"filled_shells": {"Y 4d": {"electrons_per_atom": 2.2, "centre_eV": -2.52, "lower_mark_eV": -6.8, "upper_mark_eV": -0.4}, "Ni 3d": {"electrons_per_atom": 8.9, "centre_eV": -1.99, "lower_mark_eV": -3.0, "upper_mark_eV": -0.9}, "Ga 4s": {"electrons_per_atom": 1.1, "centre_eV": -6.53, "lower_mark_eV": -9.8, "upper_mark_eV": -2.5}, "Ga 4p": {"electrons_per_atom": 2.2, "centre_eV": -3.38, "lower_mark_eV": -8.0, "upper_mark_eV": -0.7}}, "states_at_the_fermi_level_per_eV_per_atom": 0.44, "mean_states_per_eV_per_atom_in_ranges_from_the_fermi_level": {"−1.5 to 0 eV": 0.66, "−0.3 to 0 eV": 0.46, "0 to 0.3 eV": 0.39, "0 to 1.5 eV": 0.36}, "shares_at_the_fermi_level_percent": {"Ga 4p": 34, "Y 4d": 28, "Ni 3d": 25, "Ga 4s": 6, "the rest": 6}, "states_at_the_fermi_level_per_eV_per_atom_of_its_element": {"Y 4d": 0.58, "Ni 3d": 0.52, "Ga 4s": 0.047, "Ga 4p": 0.26}}, "structure": {"cell": {"a": 15.442, "b": 4.109, "c": 9.492, "beta": 127}, "sites": [["Y", "2a", 0, 0, 0], ["Y", "2a", 0.2981, 0, 0.2878], ["Y", "2a", 0.6245, 0, 0.6209], ["Ni", "2a", 0.6452, 0, 0.0092], ["Ni", "2a", 0.6514, 0, 0.2783], ["Ni", "2a", 0.968, 0, 0.3182], ["Ga", "2a", 0.1518, 0, 0.4117], ["Ga", "2a", 0.1513, 0, 0.8841], ["Ga", "2a", 0.3084, 0, 0.8062], ["Ga", "2a", 0.4646, 0, 0.732], ["Ga", "2a", 0.468, 0, 0.1987], ["Ga", "2a", 0.8061, 0, 0.5803], ["Ga", "2a", 0.8066, 0, 0.0298], ["Ga", "2a", 0.9651, 0, 0.5592]], "relaxed_in": "r²SCAN", "starting_structure": "a calculated one from the Materials Project"}, "ground_state": {"method": "r²SCAN", "program": "our DFT code", "energy_above_hull_meV_per_atom": 62, "magnetic_order": "none"}, "notes_on_the_results": {"notes": ["Within 1.5 eV of the Fermi level the density of states, per eV and atom and averaged over about 0.1 eV, is highest (0.92) at the lower end of that range. Within 1.5 eV of the Fermi level it is lowest (0.30) at the upper end of that range."]}, "run_times": {"this_property": ["Our DFT code, r²SCAN single point with density of states (14 atoms, 10×10×10 k-mesh, 17×17×17 k-mesh for the density of states): 10 min on 16 vCPUs (AMD EPYC)."]}}